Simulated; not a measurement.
{"formula": "Bi2W2O9", "space_group": "Pbcn", "property": "point defect", "of": {"defect": "Cl on O's site", "site": ["O", "8d", 0.0879, 0.4695, 0.9937]}, "method": {"name": "HSE06 supercell at one k-point, with the atoms held where r²SCAN left them after a search in PBEsol, and corrected for its size", "program": "VASP 6.6.1, with our DFT code for the band gap and the permittivities, and pydefect 0.10.1 for the correction", "known_error": "Twenty donors' levels were 0.13 eV from measured ones on average, but the eight deeper than 0.1 eV were 0.3 off and the worst 1.2."}, "notes": ["Only the nearest neighbours are listed, so longer bonds may be left out.", "In such a compound of Bi and W, HSE06's gap may be too wide as well as too narrow, and the levels' depths err with it."], "caution": "Some of these results are doubtful; see the notes after them.", "values": {"host_band_gap_eV": 3.57, "stable_charges": null, "transition_levels": null}, "structure": {"cell": {"a": 23.837, "b": 5.437, "c": 5.458}, "sites": [["Bi", "8d", 0.1963, 0.2282, 0.134], ["W", "8d", 0.0764, 0.2543, 0.6666], ["O", "4c", 0, 0.6911, 0.25], ["O", "8d", 0.0655, 0.0423, 0.4256], ["O", "8d", 0.0879, 0.4695, 0.9937], ["O", "8d", 0.1514, 0.1809, 0.7269], ["O", "8d", 0.2498, 0.0121, 0.414]], "relaxed_in": "r²SCAN", "starting_structure": "a measured one from the Crystallography Open Database"}, "ground_state": {"method": "r²SCAN", "program": "our DFT code", "energy_above_hull_meV_per_atom": 0, "magnetic_order": "none"}, "notes_on_the_results": {"notes": ["Charges from +1 to −1 were calculated, in a supercell of 208 atoms whose images lie 10.9 Å apart. There, at one mean-value k-point, away from Γ, VASP relaxed 13 defect structures with PBEsol, and then, with r²SCAN, the best at each charge that the defect held. A relaxation stops, often at its first step in the second functional, once it is predicted to gain under 4 meV more in the first or 8 meV in the second, and that gain is counted. One that runs out of steps may have up to 50 meV left. The size correction (after Kumagai and Oba) uses a static permittivity of 31 to 56 by axis. Of three sites it is on the one that is lowest at a charge of +1, by 0.13 and 0.20 eV in PBEsol. Its other charges were started only there, and on another site its levels may differ. Of the five sites that O has, only three were calculated.", "VASP then ran HSE06 on two of the defect's structures and on the perfect cell, with the atoms held. Those are the states that were stable in r²SCAN or might become so, and the hybrid hasn't tested any other charge. The valence-band top is the perfect cell's highest level, moved by r²SCAN's step from its k-point to the true top, and the gap of 3.6 eV is HSE06's by our DFT code. These values leave out spin–orbit coupling, which narrows the ground state's gap by 0.09 eV.", "A charge of −1 isn't counted, since its last carriers may belong to the host, and stay near the defect only in so small a cell. But it may be a real state of the defect.", "As the Fermi level rises through the gap, the defect's charge seems to go from +1 to −1. (+1/−1) isn't settled: at a charge of 0, the search for a trapped electron found only one that has at most a quarter of its orbital on any one atom, and whose depth this method can't give. Such a carrier can still be a small polaron that one atom shares with its neighbours. By r²SCAN or r²SCAN+rVV10, with the self-interaction taken out, most that we examined had over two thirds of their orbital on seven atoms. Whatever that state's energy, the charges +1 and −1 cross 2.85 eV above the valence-band top and 0.72 eV below the conduction-band bottom, so the donor level is at least that deep. The charge of −1 may not be stable at all, since the state at a charge of 0 may lie lower.", "Counting from the valence-band top, the study from r²SCAN's energies, in the same gap, has (+1/−1) unsettled at 3.10 eV. Not all of that study's levels are settled.", "At a charge of +1, it has 2 W at 2.44 to 2.49 Å, 6 O at 2.74 to 2.90 Å and 1 Bi at 2.98 Å, where O had 2 W at 1.79 to 2.15 Å, 6 O at 2.62 to 2.86 Å and 1 Bi at 3.00 Å, and lies 0.3 Å off the site. At a charge of −1, it has 2 W at 2.45 Å, 7 O at 2.78 to 2.96 Å and 1 Bi at 2.93 Å, where O had 2 W at 1.79 to 2.15 Å, 7 O at 2.62 to 2.86 Å and 1 Bi at 3.00 Å, and lies 0.4 Å off the site.", "At a charge of −1 the extra electrons spread widely from each of the search's usual starting structures that settled in PBEsol, whose conduction band lies too low. So four distorted starting structures were relaxed again at a k-point where that band lies 0.24 eV higher. None gave a settled structure with those electrons localised in the gap. A DX centre isn't ruled out.", "The remaining notes are on the crystal's structure and ground state.", "Without spin–orbit coupling, a wide gap in r²SCAN of an oxide of Bi is typically within about 10% of the measured edge of absorption."]}, "run_times": {"this_property": ["Our DFT code, r²SCAN single point (52 atoms, 18 k-points): 34 s on 4 vCPUs (AMD EPYC).", "Our DFT code, HSE06 single point with band energies (52 atoms, 18 k-points, bands at 4 k-points): 5.3 min on 32 vCPUs (AMD EPYC).", "Our DFT code, r²SCAN single point with band energies (52 atoms, 30 k-points, bands at 4 k-points): 18 s on 16 vCPUs (AMD EPYC).", "Our DFT code, r²SCAN DFPT Γ-point phonons, permittivity and Born charges with their ground state (52 atoms, 24 k-points, further k-points of its own for the field's response): 6.8 min on 16 vCPUs (AMD EPYC).", "pydefect, finite-size charge corrections, 20 runs: 3 to 7 s each on 4 vCPUs, summing to 86 s.", "Its runs, timed or not, include those on the perfect crystal, and the semilocal search for the defect's structures."]}}